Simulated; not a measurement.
{"formula": "CdBeS2", "space_group": "Pmc2_1", "property": "orbital make-up of the electronic states", "method": {"name": "r²SCAN, with Löwdin's projections of the states", "program": "our DFT code", "known_error": "In our tests on 61 crystals, our DFT code and VASP agreed within 0.05 eV on a centre and 1 point on a share nine times in ten, but another choice of orbitals often changes a share by 10 to 60% of itself, and typically moves a centre by 0.1 eV, or by 0.3 for an early metal's d and 0.7 for a metal's p."}, "notes": ["Our DFT code projects the states on free atoms' orbitals, made orthogonal by Löwdin's method, and our own script averages over energy, so counts and shares are approximate.", "A shell's centre is the mean energy of the middle 80% of its filled states, over all its element's atoms, and its marks are the means around their 10% and 90% points. Its count includes its share of the bonds, so a formally empty shell has one too.", "In our tests against measurement (in arXiv:1505.05245 and arXiv:2007.11150), r²SCAN put the d states of Zn and Cd 1.6 to 3.2 eV too high.", "Energies are from the valence-band top, and states are counted down to −17 eV. A shell may have gaps between its marks, so its centre is a mean and needn't be a level. Weight in a distant band can pull a mark far out, and the centre too.", "The shares of the highest filled and the lowest empty state are means over any states that are degenerate with them. Those within 0.3 eV can differ, since a flatter band nearby can outweigh that state.", "The remaining notes are on the crystal's structure and ground state.", "The gap in r²SCAN is typically 20 to 30% too narrow, by our tests."], "caution": "Some of these results are doubtful; see the notes after them.", "values": {"filled_shells": {"Cd 4d": {"electrons_per_atom": 10.0, "centre_eV": -7.89, "lower_mark_eV": -8.1, "upper_mark_eV": -7.3}, "S 3p": {"electrons_per_atom": 4.9, "centre_eV": -2.6, "lower_mark_eV": -5.1, "upper_mark_eV": -0.8}}, "shares_within_0.3_eV_of_the_valence_band_top_percent": {"S 3p": 94, "Cd 4d": 4, "the rest": 2}, "shares_within_0.3_eV_of_the_conduction_band_bottom_percent": {"S 3p": 15, "the rest": 85}, "shares_of_the_highest_filled_state_percent": {"S 3p": 95, "Cd 4d": 4, "the rest": 1}, "shares_of_the_lowest_empty_state_percent": {"S 3p": 11, "the rest": 89}}, "structure": {"cell": {"a": 3.695, "b": 6.698, "c": 6.224}, "sites": [["Cd", "2a", 0, 0.1755, 0], ["Be", "2b", 0.5, 0.3453, 0.4942], ["S", "2a", 0, 0.193, 0.4058], ["S", "2b", 0.5, 0.3787, 0.8335]], "relaxed_in": "r²SCAN", "starting_structure": "a calculated one from the Alexandria database"}, "ground_state": {"method": "r²SCAN", "program": "our DFT code", "energy_above_hull_meV_per_atom": 63, "magnetic_order": "none"}, "notes_on_the_results": {"notes": ["The rest of the states lies in shells that aren't named, such as most elements' outer s, or in no orbital, as between the atoms. At the conduction-band bottom it is so large that the named shells are a poor description. Most metals' empty p shells aren't projected on, so their neighbours' counts and shares take in part of that weight."]}, "run_times": {"this_property": ["Our DFT code, r²SCAN single point with density of states (8 atoms, 112 k-points, 1,215-point k-mesh for the density of states): 18 s on 16 vCPUs (AMD EPYC)."]}}